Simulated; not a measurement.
{"material": "amorphous SiO₂/largely crystalline HfO₂ with an oxide layer of 50% Ac and 50% Tl, at 3.6×10¹⁴ cations/cm²", "family": "thinner and thicker dipole layers between amorphous silica and largely crystalline hafnia", "design": {"dopant": "Ac", "codopant": "Tl", "share": 50, "cations": 4}, "added_cations_1e14_per_cm2": {"Ac": 1.81, "Tl": 1.81}, "method": "Learned potentials made this structure. NEP89 quenched the two films, and PET-MAD relaxed them, and then, with every mass set to 25 u, melted the middle of the stack at 5000 K, held it at 3200 K for 4.5 ps, cooled it to 1400 K in 9 ps and then to 100 K, and relaxed it. r²SCAN at 500 eV (PAW, Γ point, dipole correction) then relaxed it for up to 12 steps, towards 0.12 eV/Å. Atoms tagged 0 stayed where the potentials put them, and those tagged 2 moved as one body. The undoped stacks' and crystalline oxides' values were calculated beforehand in the DFT code, with the same PAW files. A threshold shift is the vacuum step of a blank, which is the same stack with a layer of HfO₂, less this stack's. The blank's layer has as many cations as this one. What HSE06 adds to the blank is taken from a blank with eight. No cell was tested for whether bonds still join the silica to the hafnia.", "check_against_measurements": "At this dose the method failed its check. With La, Al and Y, mean shifts from the blank were 0.165 V off, where predicting no shift gives 0.166, though the three came out in the measured order. From the stack with no layer, which wasn't the check's zero, they were 0.05 V off. The measured values were interpolated or scaled from other doses, and the other elements and quantities are unchecked at this one. No measured shift was compared for Ac. No measured shift was compared for Tl.", "limits": "There is no silicon channel, gate metal or fixed charge, and the layer was put at the interface by hand. The potentials have no explicit long-range electrostatics. PET-MAD's energies favour large dipoles more than r²SCAN's do, so it probably exaggerates differences between layers. The slab's free faces can set its gap. The melt's height is fixed by an assumed volume for each oxide, which the added thickness mostly repeats.", "note": "This is one small glass. Its step scatters from glass to glass by 0.6 to 1.2 V, depending on the layer, so only the mean of many is a prediction. A state's shares are as the DFT code divides it among the atoms, and another division would give other shares.", "zero_of_the_shifts": "The blank only adds HfO₂ to HfO₂, which should shift nothing, yet its vacuum step lies 0.21 ± 0.05 V from that of the stack with no layer, for an unknown cause. So the zero of these shifts is unsure by about that much, and those from the blank were mostly more negative than the measured ones.", "threshold_shift_of_all_cells_V": {"mean": -0.551, "standard_error": 0.073, "cells": 127, "mean_from_the_stack_with_no_layer": -0.332}, "r2SCAN": {"vacuum_step_hafnia_less_silica_eV": -0.264, "slab_gap_eV": 4.094, "highest_filled_state_shares": {"O": 0.69, "Si": 0.03, "Hf": 0.01, "Tl": 0.27, "Ac": 0.0}, "lowest_empty_state_shares": {"O": 0.4, "Si": 0.02, "Hf": 0.2, "Tl": 0.36, "Ac": 0.02}, "threshold_shift_V": -0.723, "largest_force_left_eV_per_angstrom": 0.198, "dopants": {"Ac": {"effective_coordination_number": 5.13, "oxygen_bond_angstrom": 2.512, "share_of_its_oxygens_on_Si": 0.45, "share_of_its_oxygens_on_Hf": 0.64}, "Tl": {"effective_coordination_number": 3.49, "oxygen_bond_angstrom": 2.642, "share_of_its_oxygens_on_Si": 0.56, "share_of_its_oxygens_on_Hf": 0.56}}, "Si_O_Si_bridges": 46, "oxygens_on_one_Si": 4, "O_O_bonds": 0}, "structure_from_the_learned_potentials": {"cell_angstrom": [10.5, 10.5, 28.0], "elements": "O O O O O O Si O O O O Si O Si O O O O O O Si Si O O O Si O O Si Si O O Si O O O Si Si O O O Si O Si O Si O O O O O Si Si Si O O Si Si O Si O Si O Si O O O Si O O O Si O O O Hf O O O Hf Hf Hf O O O Hf Hf O O O O O O O O O O O Hf O O Hf O Hf O Hf O O Hf Hf O O Hf O O Hf Hf Hf O O O O O Hf Hf Hf O O O O O O Hf O O O Hf Hf O O Hf Hf O O O O Tl Ac Ac Tl O O", "tags": "10001101011011010100010001101011110100110100101110011000110110110010001012112222121121221212222111111221211221212112211222212111121221121112221211111111", "positions_angstrom": [[10.448, 5.051, 12.398], [0.661, 9.747, 8.133], [6.392, 0.08, 5.868], [7.056, 6.276, 7.758], [9.236, 1.093, 11.776], [6.562, 4.42, 9.589], [3.548, 4.322, 8.38], [3.394, 1.422, 13.689], [1.014, 5.761, 5.51], [2.317, 8.595, 10.006], [6.414, 7.879, 13.069], [2.032, 4.522, 5.809], [3.794, 7.006, 11.56], [6.544, 9.285, 9.911], [0.21, 8.219, 6.015], [8.623, 2.065, 9.422], [8.786, 9.761, 6.858], [3.608, 5.412, 9.55], [6.623, 9.384, 8.282], [3.448, 2.837, 9.027], [7.683, 5.137, 8.689], [3.657, 8.535, 10.944], [4.848, 4.446, 7.411], [6.923, 8.059, 5.933], [3.56, 4.6, 5.157], [10.367, 5.934, 9.454], [4.967, 4.491, 11.661], [0.083, 6.417, 7.922], [1.693, 9.944, 9.354], [8.781, 2.547, 7.882], [7.396, 8.08, 10.605], [2.441, 4.682, 11.822], [2.812, 10.479, 13.282], [0.997, 7.354, 13.23], [0.452, 0.403, 5.755], [0.857, 2.629, 11.889], [10.4, 6.648, 6.311], [6.131, 1.59, 6.436], [0.6, 4.504, 9.871], [8.99, 7.341, 12.586], [1.228, 3.154, 5.36], [0.94, 4.189, 11.439], [7.602, 1.926, 6.995], [0.953, 1.858, 6.321], [0.305, 6.951, 10.639], [5.069, 4.354, 5.804], [8.782, 5.755, 9.684], [4.992, 8.924, 10.154], [7.162, 2.818, 11.525], [2.431, 1.623, 6.931], [10.278, 2.245, 7.375], [0.371, 1.065, 11.724], [7.969, 1.54, 10.816], [3.51, 1.493, 8.123], [5.62, 2.829, 5.484], [5.017, 1.381, 7.589], [7.436, 7.248, 12.053], [6.531, 4.318, 11.211], [8.871, 6.285, 5.825], [3.722, 5.423, 11.164], [0.864, 0.411, 10.35], [7.275, 6.494, 6.166], [7.244, 5.594, 11.883], [10.445, 6.718, 12.236], [2.263, 4.556, 7.421], [8.531, 4.134, 7.751], [7.013, 0.253, 10.535], [10.399, 9.663, 6.688], [6.222, 5.468, 5.411], [3.064, 0.186, 8.932], [1.156, 0.231, 12.894], [7.186, 9.444, 6.747], [1.672, 7.119, 16.93], [4.019, 10.276, 22.83], [7.472, 9.238, 18.948], [9.235, 8.188, 18.704], [9.255, 2.63, 20.829], [7.515, 7.836, 22.785], [7.521, 10.279, 22.833], [5.766, 3.877, 22.413], [5.83, 2.852, 18.686], [7.518, 1.219, 21.308], [0.513, 4.065, 19.042], [9.097, 1.564, 17.297], [4.017, 2.583, 22.78], [0.354, 0.362, 17.453], [4.021, 6.463, 21.307], [9.268, 0.099, 21.019], [2.09, 4.46, 17.131], [4.016, 5.026, 22.838], [0.44, 9.269, 18.885], [2.261, 2.623, 20.828], [0.521, 5.023, 22.843], [9.263, 7.877, 20.827], [5.77, 0.1, 21.016], [7.556, 4.026, 19.026], [0.661, 0.748, 15.557], [5.871, 6.662, 17.111], [2.298, 3.009, 18.721], [7.5, 6.728, 19.169], [0.496, 6.763, 19.216], [5.771, 9.128, 22.405], [5.764, 2.627, 20.825], [4.223, 5.222, 17.047], [7.516, 5.028, 22.842], [9.29, 2.94, 18.735], [3.906, 6.752, 18.873], [0.511, 2.581, 22.783], [9.265, 3.878, 22.417], [5.669, 8.049, 18.63], [5.77, 5.348, 21.023], [4.069, 1.494, 19.187], [7.518, 6.466, 21.313], [2.25, 9.729, 17.245], [7.442, 1.456, 19.191], [2.272, 9.125, 22.406], [0.522, 6.46, 21.31], [7.464, 0.198, 17.581], [9.308, 4.336, 17.133], [2.277, 7.872, 20.821], [7.511, 2.585, 22.786], [4.025, 7.834, 22.778], [9.27, 5.351, 21.03], [2.223, 8.166, 18.65], [4.018, 1.214, 21.305], [0.439, 5.564, 17.622], [6.037, 4.186, 17.046], [4.006, 9.272, 18.989], [0.581, 1.575, 19.086], [0.527, 7.831, 22.777], [9.226, 6.829, 17.178], [2.27, 5.345, 21.02], [9.269, 9.13, 22.411], [2.884, 9.459, 14.516], [9.202, 9.576, 17.051], [0.519, 10.272, 22.836], [7.582, 5.481, 17.592], [4.03, 0.232, 17.59], [4.105, 4.013, 18.7], [2.266, 0.097, 21.017], [0.517, 1.213, 21.31], [2.267, 3.877, 22.413], [5.716, 9.516, 17.123], [5.771, 7.876, 20.821], [3.488, 9.709, 12.035], [5.791, 1.493, 17.16], [5.85, 2.868, 14.645], [0.811, 8.675, 15.1], [1.982, 2.758, 14.961], [4.677, 7.331, 14.395], [2.602, 1.812, 17.121], [3.938, 4.23, 15.354]]}, "structure_after_r2SCAN": {"cell_angstrom": [10.5, 10.5, 28.0], "elements": "O O O O O O Si O O O O Si O Si O O O O O O Si Si O O O Si O O Si Si O O Si O O O Si Si O O O Si O Si O Si O O O O O Si Si Si O O Si Si O Si O Si O Si O O O Si O O O Si O O O Hf O O O Hf Hf Hf O O O Hf Hf O O O O O O O O O O O Hf O O Hf O Hf O Hf O O Hf Hf O O Hf O O Hf Hf Hf O O O O O Hf Hf Hf O O O O O O Hf O O O Hf Hf O O Hf Hf O O O O Tl Ac Ac Tl O O", "tags": "10001101011011010100010001101011110100110100101110011000110110110010001012112222121121221212222111111221211221212112211222212111121221121112221211111111", "positions_angstrom": [[10.449, 5.13, 12.339], [0.661, 9.747, 8.133], [6.392, 0.08, 5.868], [7.056, 6.276, 7.758], [9.122, 1.1, 11.737], [6.551, 4.451, 9.592], [3.548, 4.322, 8.38], [2.824, 1.513, 13.817], [1.014, 5.761, 5.51], [2.236, 8.77, 10.224], [6.526, 7.86, 13.187], [2.032, 4.522, 5.809], [3.759, 7.049, 11.552], [6.449, 9.338, 9.932], [0.21, 8.219, 6.015], [8.589, 2.092, 9.419], [8.786, 9.761, 6.858], [3.612, 5.452, 9.512], [6.623, 9.384, 8.282], [3.448, 2.837, 9.027], [7.683, 5.137, 8.689], [3.568, 8.64, 11.161], [4.848, 4.446, 7.411], [6.923, 8.059, 5.933], [3.56, 4.6, 5.157], [10.356, 5.902, 9.421], [4.955, 4.583, 11.644], [0.083, 6.417, 7.922], [1.662, 10.017, 9.372], [8.781, 2.547, 7.882], [7.286, 8.115, 10.612], [2.429, 4.678, 11.724], [2.425, 10.496, 13.531], [1.081, 7.488, 13.048], [0.452, 0.403, 5.755], [0.7, 2.665, 11.885], [10.4, 6.648, 6.311], [6.131, 1.59, 6.436], [0.56, 4.468, 9.838], [9.056, 7.417, 12.491], [1.228, 3.154, 5.36], [0.917, 4.206, 11.413], [7.602, 1.926, 6.995], [0.953, 1.858, 6.321], [0.346, 6.969, 10.523], [5.069, 4.354, 5.804], [8.773, 5.773, 9.679], [4.89, 9.127, 10.357], [7.111, 2.864, 11.518], [2.431, 1.623, 6.931], [10.278, 2.245, 7.375], [0.239, 1.101, 11.652], [7.876, 1.59, 10.792], [3.51, 1.493, 8.123], [5.62, 2.829, 5.484], [5.017, 1.381, 7.589], [7.446, 7.286, 12.064], [6.517, 4.378, 11.218], [8.871, 6.285, 5.825], [3.697, 5.479, 11.129], [0.816, 0.563, 10.269], [7.275, 6.494, 6.166], [7.28, 5.632, 11.869], [10.521, 6.785, 12.117], [2.263, 4.556, 7.421], [8.531, 4.134, 7.751], [6.922, 0.318, 10.492], [10.399, 9.663, 6.688], [6.222, 5.468, 5.411], [3.064, 0.186, 8.932], [0.859, 0.196, 12.857], [7.186, 9.444, 6.747], [0.297, 6.624, 16.836], [2.357, 9.95, 22.681], [5.831, 8.918, 18.858], [7.589, 7.844, 18.55], [7.593, 2.304, 20.679], [5.853, 7.51, 22.635], [5.859, 9.953, 22.684], [4.104, 3.551, 22.263], [4.118, 2.494, 18.543], [5.856, 0.893, 21.158], [-1.15, 3.729, 18.906], [7.459, 1.22, 17.118], [2.355, 2.258, 22.63], [-1.35, -0.032, 17.249], [2.359, 6.138, 21.158], [7.606, -0.226, 20.87], [0.361, 3.962, 16.922], [2.354, 4.701, 22.689], [-1.201, 8.924, 18.73], [0.599, 2.297, 20.678], [-1.14, 4.697, 22.693], [7.601, 7.551, 20.678], [4.108, -0.225, 20.866], [5.89, 3.677, 18.904], [-0.889, 0.285, 15.347], [4.166, 6.355, 16.996], [0.627, 2.582, 18.554], [5.838, 6.396, 19.028], [-1.134, 6.423, 19.053], [4.109, 8.803, 22.256], [4.102, 2.301, 20.675], [2.499, 5.002, 17.042], [5.854, 4.702, 22.693], [7.624, 2.588, 18.579], [2.288, 6.407, 18.861], [-1.15, 2.255, 22.634], [7.603, 3.552, 22.268], [4.057, 7.745, 18.511], [4.108, 5.022, 20.874], [2.403, 1.123, 19.003], [5.856, 6.141, 21.163], [0.574, 9.324, 17.078], [5.806, 1.14, 19.044], [0.61, 8.8, 22.256], [-1.14, 6.135, 21.161], [5.824, -0.137, 17.458], [7.624, 3.98, 17.015], [0.615, 7.547, 20.671], [5.849, 2.259, 22.636], [2.363, 7.508, 22.629], [7.608, 5.025, 20.881], [0.591, 7.813, 18.518], [2.356, 0.889, 21.156], [-1.207, 5.189, 17.483], [4.301, 3.89, 17.006], [2.38, 8.929, 18.728], [-1.071, 1.21, 18.891], [-1.135, 7.506, 22.628], [7.59, 6.45, 17.074], [0.608, 5.019, 20.871], [7.607, 8.804, 22.261], [2.158, 9.752, 14.946], [7.515, 9.217, 16.94], [-1.142, 9.946, 22.687], [5.91, 5.112, 17.492], [2.424, -0.153, 17.259], [2.37, 3.666, 18.585], [0.604, -0.229, 20.867], [-1.145, 0.887, 21.16], [0.606, 3.551, 22.264], [4.179, 9.142, 16.948], [4.109, 7.55, 20.671], [3.327, 9.588, 12.485], [4.155, 1.151, 17.01], [4.505, 3.192, 14.425], [-0.1, 8.569, 14.824], [0.702, 2.523, 14.859], [4.5, 7.55, 14.429], [1.025, 1.42, 16.927], [2.34, 4.282, 15.211]]}, "run_times": ["melt and quench of 2 cells with the learned potential PET-MAD, 64 runs (152 atoms): 2,760 to 8,044 s each on 4 vCPUs (AMD EPYC).", "r²SCAN relaxation, 127 runs (152 atoms): 263 to 1,882 s each on 16 vCPUs (AMD EPYC, Intel Xeon).", "HSE06 single point, 4 runs (152 atoms): 665 to 1,235 s each on 16 vCPUs (AMD EPYC, Intel Xeon)."]}